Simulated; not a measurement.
{"material": "amorphous Mo₅₅B₁₇Ta₁₇Co₁₁", "nominal_atomic_percent": {"B": 17.0, "Co": 11.0, "Mo": 55.0, "Ta": 17.0}, "how_its_cells_were_made": "The learned potential PET-OMat-S 1.0 cooled 6 melts of about 100 atoms (starting temperature 4400 to 4500 K) at 120 K/ps, with its pressure corrected to DFT's, to 45% of their starting temperature, and then to 300 K in a few ps. VASP, in r²SCAN at one k-point, with collinear spin from a ferromagnetic start, then relaxed each glass's atoms and volume at 0 K. So fast a quench leaves more disorder than a real glass has, and the composition may really crystallise or unmix.", "cell": "Number 4 of 6. One cell's values scatter about the glass's.", "atoms_in_the_cell": {"B": 18, "Co": 11, "Mo": 56, "Ta": 17}, "structure": {"method": "A learned potential's quench, relaxed in r²SCAN by VASP.", "cubic_cell_side_angstrom": 11.27, "positions_angstrom": {"B": [[6.97, 1.95, 0.15], [3.85, 10.43, 0.32], [8.01, 7.95, 5.73], [9.16, 0.19, 2.08], [9.1, 5.78, 8.04], [1.71, 4.92, 1.22], [10.75, 2.61, 2.88], [6.25, 6.15, 3.42], [5.58, 9.91, 3.64], [2.65, 10.06, 10.34], [7.58, 8.02, 10.55], [9.48, 4.36, 9.04], [6.93, 0.93, 9.83], [10.85, 2.99, 1.09], [1.49, 0.36, 1.48], [8.43, 0.91, 8.87], [6.06, 9.05, 10.98], [4.78, 8.02, 7.22]], "Co": [[9.12, 9.92, 3.25], [7.7, 5.99, 4.84], [0.54, 5.61, 5.03], [5.15, 9.39, 1.76], [10.31, 0.08, 8.9], [6.43, 9.28, 7.34], [10.86, 1.05, 1.48], [8.0, 5.35, 2.46], [3.04, 6.49, 1.38], [4.96, 4.96, 2.38], [1.22, 8.54, 10.22]], "Mo": [[1.38, 9.23, 5.91], [8.75, 10.78, 7.02], [5.52, 3.42, 6.95], [5.21, 2.3, 1.67], [7.37, 8.12, 3.26], [1.88, 10.87, 8.3], [2.34, 0.73, 5.4], [9.85, 8.96, 10.52], [7.74, 2.98, 9.51], [8.62, 8.1, 8.09], [6.37, 0.72, 7.59], [9.86, 7.06, 3.51], [0.73, 4.13, 10.63], [6.93, 0.32, 2.75], [0.79, 11.0, 3.56], [10.79, 9.7, 1.58], [10.31, 2.29, 10.2], [3.67, 4.03, 0.5], [9.01, 7.01, 0.89], [5.38, 4.94, 9.59], [9.66, 0.97, 4.23], [4.09, 5.93, 7.67], [1.29, 6.53, 7.6], [4.29, 7.39, 3.08], [9.88, 9.15, 5.27], [10.97, 4.84, 2.4], [8.77, 0.51, 11.19], [8.02, 4.18, 6.99], [0.98, 2.01, 8.01], [7.54, 1.83, 5.51], [7.53, 10.07, 9.5], [5.83, 0.04, 0.31], [9.99, 6.7, 6.31], [4.2, 10.14, 6.51], [0.49, 10.92, 10.73], [3.86, 8.25, 11.01], [1.69, 2.61, 1.98], [5.64, 7.67, 9.27], [3.66, 0.31, 2.38], [11.08, 4.32, 7.38], [5.13, 0.88, 4.79], [7.77, 5.88, 9.8], [11.24, 0.15, 6.32], [7.17, 10.31, 5.15], [5.14, 2.29, 9.96], [6.81, 6.47, 7.18], [4.78, 10.53, 9.33], [2.39, 5.13, 3.39], [9.59, 2.11, 7.16], [2.93, 8.5, 8.36], [6.69, 4.14, 0.57], [1.04, 7.87, 3.54], [9.46, 4.61, 0.15], [2.27, 9.36, 1.54], [3.31, 9.69, 4.08], [4.9, 5.24, 5.06]], "Ta": [[0.59, 2.71, 4.89], [2.54, 6.14, 10.21], [2.88, 1.17, 10.83], [7.83, 9.5, 1.1], [11.1, 9.02, 8.07], [9.48, 4.15, 4.61], [3.7, 2.94, 3.99], [0.54, 6.99, 0.96], [3.74, 1.48, 7.59], [6.61, 3.63, 3.83], [5.67, 7.94, 5.19], [2.91, 3.72, 8.97], [6.12, 6.9, 0.89], [8.61, 2.56, 1.88], [10.72, 6.41, 9.51], [2.89, 7.11, 5.56], [2.45, 4.19, 6.22]]}}, "density": {"method": "The volume that VASP's r²SCAN gave after the learned potential's quench.", "known_error": "Against 31 measured amorphous metals it was 3% high on average, and its root-mean-square error in a change was 9%.", "g_per_cm3": 10.8}}